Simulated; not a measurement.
{"formula": "Mg7Ni2In2", "space_group": "Immm", "property": "Bader charges", "method": {"name": "r²SCAN, with Bader's analysis of the density", "program": "our DFT code", "known_error": "In our tests on over 100 crystals, our DFT code's and VASP's mean charges of an element differed by 0.01 e in the median, and by about 0.3 e at most, in perchlorates, where our DFT code's match a calculation with all the electrons."}, "notes": ["Sites are numbered by element in the order of the structure's list, and are given only where an element's atoms differ by 0.05 e or more.", "A Bader charge is not an oxidation state: in a salt it's usually smaller, and in an alloy it also counts how the atoms share the space.", "Our own script averages the atoms' charges, and gives any maximum of the density on a bond between two like atoms of a non-metal or metalloid to those atoms.", "Electrons between the atoms, as in an electride, count as an atom's unless the density has a maximum there."], "structure": {"cell": {"a": 4.528, "b": 8.779, "c": 10.636}, "sites": [["Mg", "2a", 0, 0, 0], ["Mg", "4j", 0.5, 0, 0.1517], ["Mg", "8l", 0, 0.2721, 0.1429], ["Ni", "4h", 0, 0.2597, 0.5], ["In", "4i", 0, 0, 0.3562]], "relaxed_in": "r²SCAN", "starting_structure": "a calculated one from the Alexandria database"}, "values": {"mean_charges_e": {"Mg": 1.38, "Ni": -3.21, "In": -1.63}, "charges_of_unlike_sites_e": {"Mg1": 1.31, "Mg2": 1.32, "Mg3": 1.43}, "mean_basin_volumes_Å3": {"Mg": 7.9, "Ni": 38.9, "In": 39.1}}, "ground_state": {"method": "r²SCAN", "program": "our DFT code", "energy_above_hull_meV_per_atom": 60, "magnetic_order": "none"}, "run_times": {"this_property": ["Our DFT code, r²SCAN single point with Bader charges (11 atoms, 432 k-points): 45 s on 4 vCPUs (AMD EPYC)."]}}